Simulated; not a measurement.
{"title": "H₂O(g) → OH* + H*, at facing atoms of two dimer rows (bare Si and bare Si) on Si(001)-2×1", "sort": "dissociative adsorption", "process": "epitaxy on Si from the vapour, or its doping, pretreatment or contamination", "equation": "H₂O(g) → OH* + H*", "surface": "Si(001)-2×1: rows of dimers, eight to a cell. It is clean. The site is facing atoms of two dimer rows (Si and Si), which are bare. In the equation, * marks a group on the surface.", "molecules": ["water"], "series": [{"series": "dissociative adsorption, as the site changes (reaction: H₂O(g) → OH* + H*; crystal: Si; face: (001)-2×1; cover of the other sites: none)", "what_changes": "the site", "here": "at facing atoms of two dimer rows (bare Si and bare Si)"}, {"series": "dissociative adsorption, as the reaction changes (crystal: Si; face: (001)-2×1; cover of the other sites: none; at facing atoms of two dimer rows (bare Si and bare Si))", "what_changes": "the reaction", "here": "H₂O(g) → OH* + H*"}], "method": {"slab": "The slab has 7 atomic layers, and was built at the bulk's r²SCAN+rVV10 lattice constants. Its lowest two layers are held, as is the underside's ending of H. The top's reconstruction and cover were chosen, and weren't tested against others. For this record DFT relaxed all but the 64 held atoms of the slab's 144 (Si₁₁₂H₃₂), in a periodic cell of 15.37 by 15.37 Å at 90° (2.36 nm²) that is 25 Å high. Any DFT that went into making the slab beforehand, as for its lattice constants, was done in our DFT code, another plane-wave PAW code.", "dft": "Plane-wave PAW DFT in VASP 6.6.1, with a cutoff of 500 eV, the single k-point (0.25, 0.25), Gaussian smearing of 0.02 eV and a dipole correction. Each gas is one molecule in a box, at the same cutoff. The PAW datasets are VASP's H_GW, O_GW_new and Si, whose projectors are applied in real space on slabs. Structures were converged on r²SCAN+rVV10's own forces, to 0.03 eV/Å unless a doubt says otherwise, by our optimiser, in which a learned potential only chooses the next point. Each energy is then a single point from a fresh start, with its total moment held at a whole number. Where a closed shell on a slab had orbitals that polarise easily, or a narrow gap, a start with opposed moments was tried too, and a triplet if that won, if the gap was narrow or, in r²SCAN+rVV10, if one atom had filled and empty levels close together. A molecule with a small gap was tried at other total moments. Other methods began from r²SCAN+rVV10's moments, and on a slab kept an open shell's total. The lowest state is given, and that search can miss a lower one. The values in HSE06-D3(BJ), rev-vdW-DF2 and RPBE are such single points on r²SCAN+rVV10's structures, and not those methods' own minima or saddles. RPBE has no dispersion term, so can put a state that dispersion binds, as it does a large adsorbed molecule, far too high. Short launches in RPBE start each run, seed its spins, and print the charges of r²SCAN+rVV10's orbitals, which they then hold still. Their energies and forces, of which VASP can warn, aren't used.", "search": "Paths were searched with the potential PET-MAD (PET-MAD-S 1.6, learned from r²SCAN without spin), with D3(BJ) added. From 2 choices of reacting atoms it relaxed 104 poses with the bonds half made, tried to climb from 10 of them to saddles, and drove the bonds from 10 other starts, and found 20 paths, repeats included. 4 of the lowest paths were then tried in DFT. The record gives one that runs downhill from the gas if there is one, and otherwise the lowest, preferring those without side reactions. Each saddle has a negative curvature in DFT, and was followed down on both sides. A lower path, or another reaction altogether, may exist. Any barrier between the gas and the path's start wasn't searched for in DFT.", "zero_point_terms": "They are harmonic, from the vibrations of 11 atoms at and around the reacting bonds, with all the others held. Each is for r²SCAN+rVV10's own states, and needn't suit a method whose value is between others. DFT's are from central differences of 0.03 Å, which soften the turning of an X–H, so that a free H₂'s or HF's reads up to about 200i cm⁻¹. "}, "known_errors": ["This sort of step missed our check against measurements. Against 3 measured activation energies of hydrides' and HCl's sticking on Si(001) and Ge(001), with zero-point terms added and the lowest of our mechanisms for each, r²SCAN+rVV10 was off by 0.33 eV on average (98% of their mean size), and too low in each. On the same structures the error was 0.26 eV (77%) in HSE06-D3(BJ), 0.21 eV (62%) in rev-vdW-DF2, 0.19 eV (57%) in RPBE. An apparent activation energy of sticking is only a rough measure of the saddle's energy from the gas. These checks, and any counts of repeated searches, are from calculations in our DFT code, another code. On our DFT code's structures for 81 cases, VASP's barriers and energies differed from that code's by a mean 0.016 eV in r²SCAN+rVV10 (1.4% of their mean size), by 0.009 eV or less in HSE06-D3(BJ) and RPBE (under 1%), and by 0.031 eV in rev-vdW-DF2 (3%). In the 38 quickest of 64 cases that were repeated whole, r²SCAN+rVV10's values differed by a median 0.013 eV (1%). But three of those searches ended with another path or site, and had values up to fourfold, or 1.5 eV, apart.", "In 94 random steps of this kind, a second search with two to four times the tries found a path more than 0.1 eV lower, or one with no barrier, in 6, where barriers averaged 1.0 eV. Six slower ones hadn't ended, and neither search can find a mechanism that wasn't among its routes.", "In our DFT code, a finer k-mesh moved barriers and reaction energies by under 0.01 eV on average (under 1%), and by 0.17 eV at most.", "Energies are electronic ones, extrapolated to no smearing, with no zero-point, thermal or entropy terms and no spin–orbit coupling. They hold for this slab and coverage, and the slab's size wasn't varied for this case."], "doubts": ["Some of these results are doubtful; see the notes after them."], "reacting_bonds": {"site_and_mechanism": "OH goes to a surface Si atom and H to the other", "bonds_to_form": ["O145–Si10", "H146–Si11"], "bonds_to_break": ["O145–H146"]}, "outcome": "One saddle was found on the path.", "values": [{"quantity": "barrier", "definition": "The energy of the saddle less that of the adsorbed complex. The path itself starts 0.03 eV above the latter, and no barrier between those two was calculated.", "eV": {"r²SCAN+rVV10": 0.81, "HSE06-D3(BJ)": 0.96, "rev-vdW-DF2": 0.68, "RPBE": 0.79}, "agreement": "The slab's 3 methods with dispersion span 0.28 eV, or 35% of r²SCAN+rVV10's value.", "zero_point_term_to_add_eV": {"r²SCAN+rVV10": -0.18}}, {"quantity": "saddle's energy from the gas", "definition": "The energy of the saddle less that of the reactants apart. It's negative where the saddle lies below the gas's level.", "eV": {"r²SCAN+rVV10": -0.14, "HSE06-D3(BJ)": 0.06, "rev-vdW-DF2": -0.13, "RPBE": 0.34}, "agreement": "The slab's 3 methods with dispersion disagree on the sign, and span 0.20 eV, or 143% of r²SCAN+rVV10's value. RPBE, without dispersion, has the opposite sign to r²SCAN+rVV10.", "zero_point_term_to_add_eV": {"r²SCAN+rVV10": -0.07}}, {"quantity": "reverse barrier", "definition": "The energy of the saddle less that of the path's end.", "eV": {"r²SCAN+rVV10": 2.42, "HSE06-D3(BJ)": 2.39, "rev-vdW-DF2": 1.91, "RPBE": 2.07}, "agreement": "The slab's 3 methods with dispersion span 0.51 eV, or 21% of r²SCAN+rVV10's value.", "zero_point_term_to_add_eV": {"r²SCAN+rVV10": -0.1}}, {"quantity": "adsorption energy", "definition": "The energy of the adsorbed complex less that of the reactants apart. It's negative where the gas binds. In that state Si10–O145 formed already, though none of the step's bonds has parted. Only places near the reacting sites were searched.", "eV": {"r²SCAN+rVV10": -0.95, "HSE06-D3(BJ)": -0.89, "rev-vdW-DF2": -0.81, "RPBE": -0.45}, "agreement": "The slab's 3 methods with dispersion agree on the sign, and span 0.14 eV, or 15% of r²SCAN+rVV10's value. RPBE, without dispersion, has the same sign as r²SCAN+rVV10.", "zero_point_term_to_add_eV": {"r²SCAN+rVV10": 0.11}}, {"quantity": "reaction energy", "definition": "The energy of the path's end less that of the reactants apart. It's negative where the step releases energy. The product is the minimum in which this path ends, relaxed again from a start with unpaired spins, and may not be the lowest.", "eV": {"r²SCAN+rVV10": -2.57, "HSE06-D3(BJ)": -2.33, "rev-vdW-DF2": -2.04, "RPBE": -1.73}, "agreement": "The slab's 3 methods with dispersion agree on the sign, and span 0.53 eV, or 21% of r²SCAN+rVV10's value. RPBE, without dispersion, has the same sign as r²SCAN+rVV10.", "zero_point_term_to_add_eV": {"r²SCAN+rVV10": 0.03}}], "rate_constants": {"about": "log₁₀ of rates in s⁻¹ over one saddle at one site, by harmonic transition-state theory. Each takes its method's energies, and r²SCAN+rVV10's quantum vibrations of the atoms that the zero-point terms cover, with those under 50 cm⁻¹ raised to that. The spread is that of the methods with dispersion. It isn't the whole error, since tunnelling, other paths, anharmonic motion and the other atoms' entropy are left out. None is given where a barrier is too low for the theory, or from a molecule that the method binds by under 3kT. They haven't been checked against measurements, and aren't rates of growth or etching.", "tables": [{"of": "From the gas over the saddle. It's for a free site and an ideal gas at 1 Torr, and holds while adsorbed molecules mostly desorb again. None is given where they would mostly fill the site.", "rates": [{"celsius": 400, "log10_per_second": {"r²SCAN+rVV10": 3.9, "HSE06-D3(BJ)": 2.3, "rev-vdW-DF2": 3.8, "RPBE": 0.3}, "spread_in_decades": 1.6}, {"celsius": 600, "log10_per_second": {"r²SCAN+rVV10": 3.6, "HSE06-D3(BJ)": 2.4, "rev-vdW-DF2": 3.5, "RPBE": 0.8}, "spread_in_decades": 1.2}, {"celsius": 800, "log10_per_second": {"r²SCAN+rVV10": 3.5, "HSE06-D3(BJ)": 2.5, "rev-vdW-DF2": 3.4, "RPBE": 1.2}, "spread_in_decades": 1.0}, {"celsius": 1000, "log10_per_second": {"r²SCAN+rVV10": 3.4, "HSE06-D3(BJ)": 2.6, "rev-vdW-DF2": 3.4, "RPBE": 1.5}, "spread_in_decades": 0.8}]}, {"of": "From the adsorbed complex over the saddle. The molecule can desorb instead, so this doesn't rank gases by how readily they react.", "rates": [{"celsius": 400, "log10_per_second": {"r²SCAN+rVV10": 7.8, "HSE06-D3(BJ)": 6.8, "rev-vdW-DF2": 8.8, "RPBE": 8.0}, "spread_in_decades": 2.0}, {"celsius": 600, "log10_per_second": {"r²SCAN+rVV10": 9.0, "HSE06-D3(BJ)": 8.2, "rev-vdW-DF2": 9.8, "RPBE": 9.1}, "spread_in_decades": 1.6}, {"celsius": 800, "log10_per_second": {"r²SCAN+rVV10": 9.7, "HSE06-D3(BJ)": 9.1, "rev-vdW-DF2": 10.4, "RPBE": 9.8}, "spread_in_decades": 1.3}, {"celsius": 1000, "log10_per_second": {"r²SCAN+rVV10": 10.2, "HSE06-D3(BJ)": 9.7, "rev-vdW-DF2": 10.8, "RPBE": 10.3}, "spread_in_decades": 1.1}]}, {"of": "Backwards from the path's end over the saddle.", "rates": [{"celsius": 400, "log10_per_second": {"r²SCAN+rVV10": -4.6, "HSE06-D3(BJ)": -4.3, "rev-vdW-DF2": -0.7, "RPBE": -1.9}, "spread_in_decades": 3.9}, {"celsius": 600, "log10_per_second": {"r²SCAN+rVV10": -0.5, "HSE06-D3(BJ)": -0.3, "rev-vdW-DF2": 2.4, "RPBE": 1.5}, "spread_in_decades": 2.9}, {"celsius": 800, "log10_per_second": {"r²SCAN+rVV10": 2.0, "HSE06-D3(BJ)": 2.2, "rev-vdW-DF2": 4.4, "RPBE": 3.7}, "spread_in_decades": 2.4}, {"celsius": 1000, "log10_per_second": {"r²SCAN+rVV10": 3.8, "HSE06-D3(BJ)": 3.9, "rev-vdW-DF2": 5.8, "RPBE": 5.2}, "spread_in_decades": 2.0}]}]}, "notes": ["HSE06-D3(BJ)'s exact exchange is on VASP's coarser grid (PRECFOCK = Fast). "], "states": {"about": "All of these are r²SCAN+rVV10's, unless a key names another method. An atom's number is its place in the cell, and a bonded neighbour is any atom within about 1.3 times the sum of the covalent radii, which at a saddle can be a mere contact. Energies count from the surface before the step, with any arriving gas far away. An imaginary wavenumber is from DFT's curvature along a direction that the optimiser's model gave, so its size is roughly a lower limit. Stiff vibrations are the harmonic ones above 1300 cm⁻¹, of the atoms around the reacting bonds alone. An atom's moment is that within its Voronoi cell. A slab's gap and edges are those of the whole thin slab at its k-points, surface states and underside included, so they aren't the material's own. Those points omit Γ, so they can overstate even the slab's gap, and serve only to compare states. Where a molecule has no bound empty level, its LUMO is a state of its box. The dipole is the whole cell's, and is positive where its positive end is on top. Bader's charges are left out where their basins were doubtful, and on a slab with covalent bonds between like atoms, where their signs can mislead. Hirshfeld's are on another scale, and are usually several times smaller. ", "in_order": [{"state": "the surface before the step", "is": "a minimum", "bonded_neighbours_Å": {"Si10": "Si22 2.33, Si26 2.33, Si9 2.34", "Si11": "Si12 2.34, Si23 2.38, Si27 2.39"}, "hirshfeld_charges_e": {"Si10": 0.1, "Si11": -0.08}, "gap_eV": {"r²SCAN+rVV10": 0.58, "HSE06-D3(BJ)": 0.94}, "band_edges_from_the_vacuum_eV": {"r²SCAN+rVV10": {"highest_filled": -5.35, "lowest_empty": -4.77}, "HSE06-D3(BJ)": {"highest_filled": -5.49, "lowest_empty": -4.55}}, "dipole_e_Å": -0.33}, {"state": "the arriving gas", "is": "a molecule of H₂O", "lengths_Å": {"O145–H146": 0.96}, "stiff_vibrations_per_cm": [1631, 3777, 3881], "bonded_neighbours_Å": {"O145": "H147 0.96, H146 0.96", "H146": "O145 0.96"}, "hirshfeld_charges_e": {"O145": -0.31, "H146": 0.15}, "homo_lumo_gap_eV": {"r²SCAN+rVV10": 7.2, "HSE06-D3(BJ)": 7.96}}, {"state": "the adsorbed complex", "is": "a minimum off the path, the lowest that was found with the gas whole, which may lie at another site", "energy_eV": -0.95, "lengths_Å": {"O145–H146": 0.99, "O145–Si10": 1.95, "H146–Si10": 2.42}, "stiff_vibrations_per_cm": [1604, 3397, 3620], "bonded_neighbours_Å": {"Si10": "O145 1.95, Si22 2.35, Si26 2.35, Si9 2.39", "O145": "H147 0.97, H146 0.99, Si10 1.95", "H146": "O145 0.99"}, "hirshfeld_charges_e": {"Si10": 0.12, "O145": -0.13, "H146": 0.17}, "gap_eV": {"r²SCAN+rVV10": 0.62, "HSE06-D3(BJ)": 0.98}, "dipole_e_Å": 0.09}, {"state": "the path's start", "is": "a minimum", "energy_eV": -0.92, "lengths_Å": {"O145–Si10": 1.97, "H146–Si11": 3.62, "O145–H146": 0.97}}, {"state": "the saddle", "is": "a saddle", "energy_eV": -0.14, "lengths_Å": {"O145–Si10": 1.84, "H146–Si11": 1.92, "O145–H146": 1.32}, "angles_deg": {"H146–O145–Si10": 129, "O145–H146–Si11": 167}, "imaginary_wavenumber_per_cm": 1388, "stiff_vibrations_per_cm": [1312, 3701], "bonded_neighbours_Å": {"Si10": "O145 1.84, Si22 2.33, Si26 2.33, Si9 2.59", "Si11": "Si27 2.36, Si23 2.36, Si12 2.49", "O145": "H147 0.97, Si10 1.84", "H146": "none"}, "hirshfeld_charges_e": {"Si10": 0.14, "Si11": -0.03, "O145": -0.19, "H146": 0.05}, "gap_eV": {"r²SCAN+rVV10": 0.33, "HSE06-D3(BJ)": 0.65}, "dipole_e_Å": -0.07}, {"state": "the path's end", "is": "a minimum", "energy_eV": -2.57, "lengths_Å": {"O145–Si10": 1.65, "H146–Si11": 1.49, "O145–H146": 4.03}, "stiff_vibrations_per_cm": [2175, 3796], "bonded_neighbours_Å": {"Si10": "O145 1.65, Si26 2.35, Si22 2.36, Si9 2.42", "Si11": "H146 1.49, Si27 2.36, Si23 2.36, Si12 2.38", "O145": "H147 0.96, Si10 1.65", "H146": "Si11 1.49"}, "hirshfeld_charges_e": {"Si10": 0.16, "Si11": 0.08, "O145": -0.29, "H146": -0.07}, "moments_muB": {"cell": 0.0, "Si12": -0.65, "Si9": 0.63}, "gap_eV": {"r²SCAN+rVV10": 0.59, "HSE06-D3(BJ)": 0.92}, "dipole_e_Å": -0.17}]}, "structures": {"about": "Positions in Å of the reacting groups and the atoms that hold them, with the vacuum along +z. The slab is periodic in its plane, so two bonded atoms may be printed a cell apart. The minima and saddles are r²SCAN+rVV10's.", "the path's start": "Si9 0.65 7.67 15.30; Si10 2.98 7.68 14.74; Si11 8.27 7.69 15.25; Si12 10.52 7.69 14.56; Si22 3.70 5.69 13.71; Si23 7.78 5.87 13.78; Si26 3.73 9.70 13.80; Si27 7.79 9.51 13.78; O145 3.89 7.49 16.47; H146 4.84 7.68 16.41; H147 3.81 6.56 16.76", "the saddle": "Si9 0.93 7.68 15.41; Si10 3.45 7.68 14.82; Si11 7.91 7.69 15.09; Si12 10.38 7.69 14.71; Si22 3.74 5.66 13.69; Si23 7.72 5.82 13.67; Si26 3.77 9.71 13.73; Si27 7.73 9.56 13.67; O145 4.83 7.65 16.03; H146 6.13 7.69 15.82; H147 4.75 6.94 16.69", "the path's end": "Si9 0.83 7.68 14.93; Si10 3.25 7.68 14.96; Si11 8.47 7.69 14.99; Si12 10.85 7.69 14.88; Si22 3.73 5.71 13.77; Si23 7.79 5.80 13.75; Si26 3.74 9.67 13.80; Si27 7.79 9.58 13.75; O145 3.89 7.73 16.49; H146 7.92 7.69 16.37; H147 3.83 6.92 17.01"}, "notes_on_the_results": {"doubts": ["A further relaxation, which began with an unpaired electron on each lone dangling bond, lowered the path's end by 0.34 eV in r²SCAN+rVV10, and the values use that form. The way to it wasn't calculated, and any other state with two such bonds may be too high by about as much."]}, "run_times": ["relaxations with the learned potential PET-MAD and D3(BJ) (144 atoms): 48 s on 8 vCPUs (AMD EPYC).", "r²SCAN+rVV10 relaxation in VASP, with the learned potential PET-MAD choosing the steps, 8 runs (144 to 149 atoms): 559 to 1,798 s each on 32 vCPUs (AMD EPYC, Intel Xeon).", "r²SCAN+rVV10 single point in VASP, after a rough start in RPBE, 10 runs (144 to 147 atoms): 917 to 5,866 s each on 32 vCPUs (AMD EPYC, Intel Xeon).", "search for the step's paths with the learned potential PET-MAD and D3(BJ) (147 atoms): 2,264 s on 16 vCPUs (AMD EPYC).", "r²SCAN+rVV10 relaxation of a molecule in VASP, with the learned potential PET-MAD choosing the steps (3 atoms): 133 s on 8 vCPUs (Intel Xeon).", "r²SCAN+rVV10 single point of a molecule in VASP, after a rough start in RPBE (3 atoms): 155 s on 8 vCPUs (AMD EPYC).", "r²SCAN+rVV10 search for saddles and their ends in VASP, with the learned potential PET-MAD choosing the steps (147 atoms): 26,080 s on 32 vCPUs (AMD EPYC).", "rev-vdW-DF2 single point of a molecule in VASP, after a rough start in RPBE (3 atoms): 42 s on 8 vCPUs (AMD EPYC).", "RPBE single point of a molecule in VASP, after a rough start in RPBE (3 atoms): 24 s on 8 vCPUs (AMD EPYC).", "HSE06-D3(BJ) single point of a molecule in VASP, after a rough start in RPBE (3 atoms): 37 s on 8 vCPUs (AMD EPYC).", "rev-vdW-DF2 single point in VASP, after a rough start in RPBE, 4 runs (144 to 147 atoms): 315 to 3,170 s each on 16 vCPUs (AMD EPYC, Intel Xeon).", "RPBE single point in VASP, after a rough start in RPBE, 4 runs (144 to 147 atoms): 264 to 1,907 s each on 16 vCPUs (AMD EPYC, Intel Xeon).", "HSE06-D3(BJ) single point in VASP, after a rough start in RPBE, 4 runs (144 to 147 atoms): 1,193 to 2,385 s each on 32 vCPUs (AMD EPYC).", "r²SCAN+rVV10 force constants by finite differences in VASP, 4 runs (144 to 147 atoms): 7,596 to 14,709 s each on 32 vCPUs (AMD EPYC, Intel Xeon).", "r²SCAN+rVV10 force constants by finite differences in VASP (3 atoms): 594 s on 8 vCPUs (AMD EPYC)."]}